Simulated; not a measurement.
{"series": "The ions of TaOIₙ, in the gas", "what_changes": "the number of I ligands, n", "about": "These values are gathered from the members' own records, and the series may have further members that aren't given here. A pair of members is compared in the methods that have both. The methods disagree on it if two put it in opposite orders, each by more than any stated margin, and it's otherwise too close to tell if one is within that margin. Signs are counted likewise. A percentage is null where the mean size is within the margin. Agreement between methods doesn't show that they're right.", "quantities": [{"quantity": "the vertical ionisation energy, in eV", "methods_and_checks": ["Single points in PySCF, in a triple-zeta basis with diffuse functions (quadruple zeta for CCSD(T)), on ωB97X-D3(BJ) structures, with a shared spin–orbit shift and, unless the value is vertical, zero-point energy. A member may never have been made. The check that follows covers only the members that are marked as within it. On 24 measured vertical ionisation energies of transition metals' compounds (d⁰ and d¹⁰ halides and oxides, metallocenes and two carbonyls), ωB97M-V is off by a mean of 0.22 eV (2.3%), which passes the limit of 5% that was set beforehand, as do its trends."], "members": [{"member": "TaO", "ωB97M-V": 8.11, "PBE0-D3(BJ)": 7.82, "r²SCAN-D4": 7.79, "B2GP-PLYP-D3(BJ)": 7.88, "CCSD(T)": 7.99}, {"member": "TaOI", "note": "The singlet of TaOI lies too close to its triplet to be sure of its spin.", "ωB97M-V": 7.9, "PBE0-D3(BJ)": 7.88, "r²SCAN-D4": 7.84, "B2GP-PLYP-D3(BJ)": 7.7, "CCSD(T)": 7.72}, {"member": "TaOI2", "ωB97M-V": 8.64, "PBE0-D3(BJ)": 8.53, "r²SCAN-D4": 8.52, "B2GP-PLYP-D3(BJ)": 8.36, "CCSD(T)": 8.45}], "agreement": {"margin": 0.05, "all methods": {"on_each_member's_sign": {"agree": 3, "disagree": 0}, "on_each_pair's_order": {"agree": 2, "disagree": 1}}, "PBE0-D3(BJ) against ωB97M-V": {"on_each_member's_sign": {"agree": 3, "disagree": 0}, "on_each_pair's_order": {"agree": 2, "disagree": 1}, "mean_difference": -0.14, "mean_absolute_difference_as_percent_of_the_mean_size": 1.7, "mean_absolute_difference_in_changes_between_members_as_percent_of_their_mean_size": 36.5}, "r²SCAN-D4 against ωB97M-V": {"on_each_member's_sign": {"agree": 3, "disagree": 0}, "on_each_pair's_order": {"agree": 2, "disagree": 0, "too_close_to_tell": 1}, "mean_difference": -0.167, "mean_absolute_difference_as_percent_of_the_mean_size": 2.0, "mean_absolute_difference_in_changes_between_members_as_percent_of_their_mean_size": 35.1}, "B2GP-PLYP-D3(BJ) against ωB97M-V": {"on_each_member's_sign": {"agree": 3, "disagree": 0}, "on_each_pair's_order": {"agree": 3, "disagree": 0}, "mean_difference": -0.237, "mean_absolute_difference_as_percent_of_the_mean_size": 2.9, "mean_absolute_difference_in_changes_between_members_as_percent_of_their_mean_size": 10.8}, "CCSD(T) against ωB97M-V": {"on_each_member's_sign": {"agree": 3, "disagree": 0}, "on_each_pair's_order": {"agree": 3, "disagree": 0}, "mean_difference": -0.163, "mean_absolute_difference_as_percent_of_the_mean_size": 2.0, "mean_absolute_difference_in_changes_between_members_as_percent_of_their_mean_size": 9.5}}}, {"quantity": "the adiabatic ionisation energy, in eV", "methods_and_checks": ["Single points in PySCF, in a triple-zeta basis with diffuse functions (quadruple zeta for CCSD(T)), on ωB97X-D3(BJ) structures, with a shared spin–orbit shift and, unless the value is vertical, zero-point energy. A member may never have been made. Each ion has the lowest form that any start reached. Other isomers weren't searched for, and may lie lower. The check that follows covers only the members that are marked as within it. On 23 measured adiabatic ionisation energies of transition metals' compounds (small oxides, carbonyls, Cp compounds and three monofluorides), ωB97M-V is off by a mean of 0.22 eV (2.9%), which passes the limit of 5% that was set beforehand, as do its trends."], "members": [{"member": "TaO", "ωB97M-V": 8.08, "PBE0-D3(BJ)": 7.8, "r²SCAN-D4": 7.77, "B2GP-PLYP-D3(BJ)": 7.89, "CCSD(T)": 8.0}, {"member": "TaOI", "note": "The singlet of TaOI lies too close to its triplet to be sure of its spin.", "ωB97M-V": 7.74, "PBE0-D3(BJ)": 7.7, "r²SCAN-D4": 7.68, "B2GP-PLYP-D3(BJ)": 7.55, "CCSD(T)": 7.61}, {"member": "TaOI2", "ωB97M-V": 8.32, "PBE0-D3(BJ)": 8.15, "r²SCAN-D4": 8.15, "B2GP-PLYP-D3(BJ)": 8.0, "CCSD(T)": 8.16}], "agreement": {"margin": 0.05, "all methods": {"on_each_member's_sign": {"agree": 3, "disagree": 0}, "on_each_pair's_order": {"agree": 3, "disagree": 0}}, "PBE0-D3(BJ) against ωB97M-V": {"on_each_member's_sign": {"agree": 3, "disagree": 0}, "on_each_pair's_order": {"agree": 3, "disagree": 0}, "mean_difference": -0.163, "mean_absolute_difference_as_percent_of_the_mean_size": 2.0, "mean_absolute_difference_in_changes_between_members_as_percent_of_their_mean_size": 41.4}, "r²SCAN-D4 against ωB97M-V": {"on_each_member's_sign": {"agree": 3, "disagree": 0}, "on_each_pair's_order": {"agree": 3, "disagree": 0}, "mean_difference": -0.18, "mean_absolute_difference_as_percent_of_the_mean_size": 2.2, "mean_absolute_difference_in_changes_between_members_as_percent_of_their_mean_size": 43.1}, "B2GP-PLYP-D3(BJ) against ωB97M-V": {"on_each_member's_sign": {"agree": 3, "disagree": 0}, "on_each_pair's_order": {"agree": 3, "disagree": 0}, "mean_difference": -0.233, "mean_absolute_difference_as_percent_of_the_mean_size": 2.9, "mean_absolute_difference_in_changes_between_members_as_percent_of_their_mean_size": 22.4}, "CCSD(T) against ωB97M-V": {"on_each_member's_sign": {"agree": 3, "disagree": 0}, "on_each_pair's_order": {"agree": 3, "disagree": 0}, "mean_difference": -0.123, "mean_absolute_difference_as_percent_of_the_mean_size": 1.5, "mean_absolute_difference_in_changes_between_members_as_percent_of_their_mean_size": 13.8}}}, {"quantity": "the adiabatic electron affinity, in eV"}, {"quantity": "the peak of the total cross section for ionisation by electrons, in Å²", "methods_and_checks": ["The binary-encounter-Bethe (BEB) model, on PySCF's Hartree–Fock orbitals with its threshold moved to DFT's ionisation energy, or on G₀W₀'s levels from ωB97X-D3(BJ). Both have core potentials beyond Ne. On 1 measured peak cross section of a transition metal's compound, BEB on Hartree–Fock's levels is off by 0.30 Å² (2.0%), but that is too few to judge."], "members": [{"member": "TaO", "BEB on Hartree–Fock's levels": 6.6, "BEB on G₀W₀'s levels": 7.53}, {"member": "TaOI", "note": "The singlet of TaOI lies too close to its triplet to be sure of its spin.", "BEB on Hartree–Fock's levels": 11.1, "BEB on G₀W₀'s levels": 12.4}, {"member": "TaOI2", "BEB on Hartree–Fock's levels": 15.0, "BEB on G₀W₀'s levels": 16.7}], "agreement": {"BEB on G₀W₀'s levels against BEB on Hartree–Fock's levels": {"on_each_member's_sign": {"agree": 3, "disagree": 0}, "on_each_pair's_order": {"agree": 3, "disagree": 0}, "mean_difference": 1.31, "mean_absolute_difference_as_percent_of_the_mean_size": 12.0, "mean_absolute_difference_in_changes_between_members_as_percent_of_their_mean_size": 9.2}}}, {"quantity": "the mean static electronic polarisability, in Å³", "methods_and_checks": ["ωB97M-V without its VV10 term, in PySCF, with all electrons in x2c-TZVPPall and diffuse functions. The polarisability is the electronic part alone, from the dipole in small static fields. The check that follows covers only the members that are marked as within it. On 16 measured polarisabilities (of hydrides, halides, three metallocenes and OsO4), ωB97M-V is off by a mean of 0.31 Å³ (3.6%), which passes the limit of 6% that was set beforehand, as do its trends."], "members": [{"member": "TaO", "ωB97M-V": 10.7}, {"member": "TaOI", "note": "The singlet of TaOI lies too close to its triplet to be sure of its spin.", "ωB97M-V": 14.0}, {"member": "TaOI2", "ωB97M-V": 16.7}]}]}